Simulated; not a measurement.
{"formula": "La2AgP2O", "space_group": "C2/m", "property": "surface energy and band edges", "of": {"face": "(2 0 -1)", "terminations": ["O, with La at 0.22 Å beneath it as cut", "P, with Ag at 0.21 Å beneath it as cut"]}, "method": {"name": "r²SCAN on a slab", "program": "dft"}, "notes": ["The cut breaks 11.9 La–P (3.04 to 3.36 Å) and 3.0 La–O (2.42 Å) bonds per nm², besides 6.0 La–Ag (3.38 Å) contacts, for the two new faces together.", "The slab's two sides differ, so its energy and stress are their means, and any pair of numbers is in the order of the terminations.", "The slab is bare and stoichiometric. A learned potential (PET-OMat) chose its cut.", "The remaining notes are on the crystal's structure and ground state.", "r²SCAN puts Cu's and Ag's filled d levels too high, so such a compound's gap is typically 0.6 to 1.1 eV too narrow, and can close."], "caution": "Some of these results are doubtful; see the notes after them.", "values": {"mean_surface_energy_J_per_m2": null, "ionisation_energy_eV": null, "electron_affinity_eV": null}, "structure": {"cell": {"a": 15.312, "b": 4.34, "c": 10.157, "beta": 131.01}, "sites": [["La", "4i", 0.1339, 0, 0.3119], ["La", "4i", 0.1726, 0, 0.7307], ["Ag", "4i", 0.4109, 0, 0.1223], ["P", "4i", 0.1517, 0, 0.0312], ["P", "4i", 0.454, 0, 0.55], ["O", "4i", 0.278, 0, 0.6286]], "relaxed_in": "r²SCAN", "starting_structure": "a calculated one, made by putting other elements into a structure from the Materials Project or the Crystallography Open Database and relaxing it with the learned potential PET-OMat", "slab": {"atoms": 36, "thickness_A": 22.8, "surface_cell": {"a": 4.34, "b": 8.03, "gamma": 74.3}}}, "ground_state": {"method": "r²SCAN", "program": "dft", "energy_above_hull_meV_per_atom": 6, "magnetic_order": "none"}, "notes_on_the_results": {"notes": ["As cut, the slab seems to have an electric field inside, from a polar cut or from charge that passes between its sides, and it wasn't relaxed. Another termination of this face needn't have one. Such a field tilts a slab's levels, and makes its energy depend on its thickness. So its figures are unreliable, and none is given as a value."], "on_the_method": {"known_error": "None applies, since it gives no value."}}, "run_times": {"this_property": ["The learned potential PET-OMat, first guess at the structure, which DFT may not use (12 atoms): 6 s on 4 vCPUs (Intel Xeon).", "The learned potential PET-OMat, screening and relaxations of candidate slabs, 3 runs (at most 128 atoms): from 40 s (1 face) to 5.3 min (14 faces) on 16 vCPUs, summing to 6.8 min.", "r²SCAN relaxation in a fixed cell, 7 runs (cell with vacuum): from 40 s (24 atoms, 18 k-points, 6 steps) to 3.1 min (96 atoms, 6 k-points, 7 steps) on 16 vCPUs (Intel Xeon), summing to 12 min.", "r²SCAN single point, 13 runs: from 17 s (24 atoms, 15 k-points, cell with vacuum) to 2.8 min (36 atoms, 91 k-points, cell with vacuum) on 16 vCPUs (Intel Xeon), summing to 16 min.", "r²SCAN single point, 2 runs (12 atoms): 37 s (154 k-points) and 42 s (140 k-points) on 4 vCPUs (Intel Xeon).", "r²SCAN single point with band energies, 2 runs (bands at 14 k-points, cell with vacuum): 2.5 min (72 atoms, 14 k-points) and 2.7 min (96 atoms, 9 k-points) on 16 vCPUs (Intel Xeon).", "r²SCAN single point with band energies, 2 runs (12 atoms, bands at 1 k-point): 19 s (72 k-points) and 19 s (81 k-points) on 4 vCPUs (Intel Xeon).", "HSE06 single point with band energies (12 atoms, 72 k-points, bands at 3 k-points): 51 s on 16 vCPUs (Intel Xeon).", "HSE06 single point (12 atoms, 72 k-points): 4.2 min on 16 vCPUs (AMD EPYC).", "HSE06 single point, 3 runs (cell with vacuum): from 3.0 min (24 atoms, 15 k-points) to 6.8 min (48 atoms, 4 k-points) on 16 vCPUs (Intel Xeon), summing to 13 min.", "Together these used 16 vCPU-hours.", "These runs were for 4 cuts of its faces together."]}}